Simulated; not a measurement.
{"formula": "RuTa4S8", "space_group": "P6_3/mmc", "property": "band gap", "method": {"name": "HSE06, without phonons or spin–orbit coupling, but for the values that name the coupling", "program": "dft", "known_error": "In our tests HSE06 closed several narrow gaps, of up to 0.3 eV, and an optical one of 0.75 eV. A zero can also be false where the real crystal has a lower symmetry."}, "notes": ["The calculation keeps the crystal's symmetry, so it could miss a gap that needs orbitals or charges to order, or atoms to pair."], "structure": {"cell": {"a": 6.638, "c": 11.995}, "sites": [["Ru", "2a", 0, 0, 0], ["Ta", "2b", 0, 0, 0.25], ["Ta", "6h", 0.4934, 0.9868, 0.25], ["S", "4f", "1/3", "2/3", 0.116], ["S", "12k", 0.1663, 0.3326, 0.6209]], "relaxed_in": "r²SCAN", "starting_structure": "a guess, made by putting other elements into another crystal's structure, and relaxing or resizing it with learned potentials"}, "values": {"band_gap_eV": 0.0, "band_gap_with_spin_orbit_eV": 0.0}, "ground_state": {"method": "r²SCAN", "program": "dft", "energy_above_hull_meV_per_atom": 0, "band_gap_eV": 0.0, "band_gap_with_spin_orbit_eV": 0.0, "magnetic_order": "none"}, "notes_on_the_results": {"notes": ["When HSE06 is made self-consistent with spin–orbit coupling, there is still no gap."]}, "run_times": {"this_property": ["HSE06 single point with band energies (26 atoms, 48 k-points, bands at 5 k-points): 89 s on 16 vCPUs (AMD EPYC).", "HSE06 single point (26 atoms, 48 k-points): 34 s on 16 vCPUs (AMD EPYC).", "r²SCAN+SOC single point with band energies (26 atoms, 75 k-points, with a search for the band edges over many further k-points): 37 s on 16 vCPUs (AMD EPYC).", "HSE06+SOC single point with band energies (26 atoms, 48 k-points, bands at 3 k-points): 11 min on 16 vCPUs (AMD EPYC).", "Together these used 3.5 vCPU-hours."]}}